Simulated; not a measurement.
{"material": "amorphous As₄₄Se₅₆", "family": "infrared chalcogenide glasses", "design": {"base": "As", "second": "Se", "second_percent": 56, "third": null, "third_percent": 0, "fourth": null, "fourth_percent": 0}, "nominal_atomic_percent": {"As": 44.0, "Se": 56.0}, "method": "A learned potential (a NEP) cooled 6 melts of about 100 atoms (starting temperature 1200 K) at 0.7 K/ps, under 0.3 GPa, and another, PET-MAD, annealed them. r²SCAN+rVV10 then relaxed each glass's atoms and volume at 0 K. The melts were cooled under a load, which was chosen to bring six trial glasses near their measured densities. So fast a quench leaves more disorder than a real glass has, and the composition may really crystallise or unmix. The cells were relaxed in r²SCAN+rVV10 at one k-point, without spin, first by VASP and then more tightly by our DFT code, which moved a cell's atoms by up to 1.34 Å. The density, the neighbours, the spectrum and HSE06's levels are our DFT code's, of the cells as it left them. The moduli, the formation energy and any dielectric constant are VASP's, of the cells as VASP had left them. A cell counts as relaxed if no force is over 0.15 eV/Å. A learned potential proposes how the ions follow a strain or a field, and directions in which it slides are pinned. That can leave one cell's modulus a fifth too high. The moduli are Voigt's averages, an upper bound. Neighbours are counted within 0.4 Å of the sum of their covalent radii but not across four-membered rings, and their means are over the atoms. The mean bond length averages each kind of bond's median. The formation energy is from the elements' crystals and molecules, whose runs had their own cutoff and k-meshes, with no correction. The electrons' responses are plain r²SCAN's. The spectrum is our DFT code's, of independent electrons on a 2×2×2 mesh, with the empty bands raised by HSE06's shift. Tauc's line is fitted where α is 100,000 to 400,000 per cm. The index is at 1550 nm, from that spectrum alone. The index leaves out the defects' absorption, below the Tauc gap or under 0.25 eV in r²SCAN. From that cut up to the foot of the range of Tauc's fit, or to 0.2 eV above the cut if that is higher, ε₂ is capped by a curve of Tauc's form, (1 − cut/E)², which is scaled to meet the spectrum there, so that ε₂ falls to zero with no step. That shape is a choice. The index's standard error holds the cut and the cap still. A nearly gapless cell's index can be a fifth from the others'. In plain r²SCAN the mean gap of the cells is 1.06 eV at Γ, but 0.99 eV on the spectrum's mesh, so a gap at Γ can overstate a cell's band gap.", "check_against_measurements": {"summary": "Against measurements on chalcogenide films and glasses, this method's mean error, and its root-mean-square error in a change, were: density 3% low and 4% (32 cases, and 1 with no value); Young's modulus 14% low and 20% (32 cases); index 7% high and 11% (18 cases); dielectric constant κ 4% high and 24% (8 cases, and 2 with no value); Tauc gap 22% low and 29% (27 cases). Over amorphous materials of all sorts, they were 1% high and 2% for 50 bond lengths, and 1% high and 13% for 53 coordination numbers. Between like materials the Tauc gap did no better than predicting no change. There were too few cases to judge dielectric constant κ. No formation energy or thermal conductivity was compared. The check didn't have the cap on the spectrum, or our DFT code's relaxation, spectra and levels, so the errors with those are untested.", "properties": {"density": {"bar": "met", "least_change_taken_as_resolved": "10%"}, "Young's modulus": {"bar": "missed, with an error in a change of 20%, against a bar of 13% and 44% for predicting no change", "least_change_taken_as_resolved": "22%"}, "refractive index": {"bar": "missed, with an error in a change of 11%, against a bar of 3.5% and 22% for predicting no change", "least_change_taken_as_resolved": "13%"}, "mean bond length": {"bar": "missed, with an error in a change of 2.7% among films, against a bar of 2% and 22% for predicting no change", "least_change_taken_as_resolved": "4%"}, "mean coordination number": {"bar": "missed, with an error in a change of 13% (15% among films), against a bar of 10% and 69% for predicting no change", "least_change_taken_as_resolved": "17%"}}, "failed": {"Tauc gap, between like materials": "an error in a change of 29%, against a bar of 9% and 24% for predicting no change"}}, "density_g_per_cm3": {"mean": 4.424, "standard_error": 0.024, "cells": 6}, "youngs_modulus_gpa": null, "refractive_index": {"mean": 2.857, "standard_error": 0.015, "cells": 6}, "static_dielectric_constant": {"mean": 10.505, "standard_error": 0.513, "cells": 3}, "tauc_gap_ev": {"mean": 1.549, "standard_error": 0.026, "cells": 6}, "mean_coordination": {"mean": 2.447, "standard_error": 0.004, "cells": 6}, "mean_bond_length_angstrom": {"mean": 2.428, "standard_error": 0.001, "cells": 6}, "formation_energy_ev_per_atom": {"mean": -0.034, "standard_error": 0.004, "cells": 6}, "reuss_lower_bound_on_youngs_modulus_gpa": null, "neighbours": {"As": {"As": {"number": 0.515, "median_distance_angstrom": 2.504}, "Se": {"number": 2.496, "median_distance_angstrom": 2.421}}, "Se": {"As": {"number": 1.961, "median_distance_angstrom": 2.421}, "Se": {"number": 0.042, "median_distance_angstrom": 2.351}}}, "spectrum": {"note": "Near and below the gap it includes the defect states that so fast a quench leaves. There one cell's transition can dominate, and so coarse a mesh can exaggerate it. Points that those lowest transitions dominate are left out.", "photon_energy_ev": [1.0, 1.5, 2.0, 2.5, 3.0, 3.5, 4.0, 4.5], "epsilon_2": [0.344, 0.195, 1.609, 4.863, 7.663, 9.237, 9.982, 10.123]}, "each_cells_hse06_gap_between_levels_at_gamma_ev": [0.523, 1.664, 1.742, 1.631, 1.729, 1.503], "hse06_shift_of_the_spectrum_ev": 0.465, "each_cells_refractive_index": [2.839, 2.803, 2.842, 2.878, 2.908, 2.871], "notes_on_the_results": {"why_null": "Values of youngs_modulus_gpa and reuss_lower_bound_on_youngs_modulus_gpa that aren't known to be sound are left out.", "remarks": ["Cell 1 gave no response to a field. As VASP had left it, its gap in r²SCAN is under 0.25 eV, which is too narrow for a finite field.", "HSE06's highest filled and lowest empty levels at Γ may be a defect's.", "HSE06's shift is how much further apart it puts the six levels on each side of the gap, on average, than r²SCAN does.", "Tauc's line is fitted to the cells' mean r²SCAN spectrum of independent electrons, raised by HSE06's shift, where α is 100,000 to 400,000 cm⁻¹.", "The cells that have a spectrum have a mean density of 4.424 g/cm³.", "The index depends on the place and the shape of its cut. With a linear ramp from 0.2 eV below the cut to 0.2 eV above it, in place of the cap, it would be 2.860."]}, "run_times": ["melt and quench on a learned NEP in LAMMPS, and an anneal on PET-MAD-S 1.6, 6 runs (100 atoms): 860 to 1,856 s each on 4 vCPUs (AMD EPYC).", "r²SCAN+rVV10 relaxation in our DFT code, 6 runs (100 atoms): 156 to 411 s each on 8 vCPUs (Intel Xeon).", "r²SCAN optical spectrum and HSE06 levels in our DFT code, 6 runs (100 atoms): 120 to 185 s each on 16 vCPUs (AMD EPYC, Intel Xeon)."]}